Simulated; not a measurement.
{"step": "CH2NH2* → CHNH2* + H*", "face": "TiSi(210)", "about": "Part of a network of reactions for the thermal atomic layer deposition of TiSi on itself. The slab was cut from the crystal at rev-vdW-DF2's lattice (a = 6.520, b = 3.632, c = 4.994 Å), and is 8.2 Å thick, with its lowest 56% of atoms held and Si outermost. In rev-vdW-DF2 it had the lowest surface energy of 38 endings of 9 low-index faces that aren't polar, each in its smallest cell, at chemical potentials midway between those of the film's equilibria with its two neighbouring solids. In rev-vdW-DF2's tests of this slab with Cl, CO and an adatom, a finer k-mesh than the energies' moved an energy of adsorption by up to 0.005 eV (0.3%), a wider cell (where the site was the same) by 0.006 eV (0.4%), and more held layers by 0.03 eV (1.6%), where the percentages are of those energies' mean size.", "method": "Plane-wave PAW DFT in our DFT code. rev-vdW-DF2 made the structures and vibrations, from starts that learned potentials proposed, and r²SCAN+rVV10, optB88-vdW and RPBE are single points on those structures. optB88-vdW is close kin to rev-vdW-DF2, so their agreement shows little, and RPBE has no dispersion, so it binds large fragments too weakly. A star marks what is adsorbed. Each fragment is alone in its cell on a clean face, where a film that grows is crowded and rough. Energies are electronic, with no zero-point energy unless they say so. The slab is Ti32Si32, with its lowest 36 atoms held, in a cell of 0.97 nm² by 25 Å, with a dipole correction. Its k-mesh is 2×2 shifted for structures and 3×3 shifted for energies, which are extrapolated from a Gaussian smearing of 0.2 eV. Each energy had a search for lower electronic states. rev-vdW-DF2's also tested for a magnet, and the other methods have spin only where it found one. Wavenumbers are with the slab held still, so by the reduced mass the stretch of a bond to one of its atoms is too low, by up to about half where that atom is much the lighter. Reactants and products are each at their lowest found, and apart, from runs that aren't among those timed here. Atoms count as bonded within 1.22 times the sum of their covalent radii plus 0.1 Å, and hollows of different stacking aren't told apart.", "search": "The learned potential PET-MAD began 18 scans and 40 guesses with the bonds half made, and refined the lowest, which it also tried at 24 other places. Another learned potential climbed from 32 copies of the lowest tops. DFT tried 3 of the lowest paths, and a lower one may exist. Moves between sites and conformers are taken to be faster than the step. One calculator jumped between all these structures, which is the likely cause of any warning on its trajectory's energy.", "known_errors": ["Against 15 barriers of small molecules on Ru, Rh, Ir and NiAl, derived from measurements (three are those of functionals that match molecular beams, one of them RPBE), the mean absolute error was 0.41 eV (46% of the mean size) in rev-vdW-DF2, 0.50 (55%) in r²SCAN+rVV10, 0.35 (39%) in optB88-vdW and 0.16 (18%) in RPBE. On average rev-vdW-DF2 put the 7 from the gas 0.56 eV (77%) too low, the 5 splittings on the surface 0.29 eV (31%) too low and the 3 recombinations 0.28 eV (22%) too high. In rev-vdW-DF2, 29 differences between them of over 0.2 eV (0.87 on average) were 58% off, and 86% had the right sign. So rev-vdW-DF2 missed our pass mark (0.2 eV and 25%, with differences under 50% off and 85% right in sign). RPBE met it. Trends between faces are barely tested. No measured case had a halogen, a precursor or a large ligand, or was on Mo or a silicide.", "A random 162 steps were searched again on PET-MAD alone, about three times as hard and from another seed. In rev-vdW-DF2 its top was over 0.1 eV lower (about 14% of a typical barrier) in 24, and that much higher in 11. Only 10 of the lower ones were converged saddles that lead to the products, and those were at most 0.5 eV lower.", "As a test of the program alone, VASP made r²SCAN+rVV10 single points on the same structures for 1099 steps of smaller fragments without spin. Its barriers differed from our DFT code's by a mean 0.004 eV (0.6% of their mean size), and by at most 0.03."], "outcome": "The top is a saddle that was converged on DFT's forces, with a negative curvature along its mode. DFT relaxations from its two sides gave the structures before and after it. Those could stop at 0.05 eV/Å, so either may be a shelf and no true minimum.", "top_above_the_reactants_eV": {"rev-vdW-DF2": 0.8, "r²SCAN+rVV10": 0.9, "optB88-vdW": 0.86, "RPBE": 0.91, "range": "0.11 eV, 13% of their mean size (0.10 eV without RPBE)"}, "reaction_energy_eV": {"rev-vdW-DF2": -0.16, "r²SCAN+rVV10": -0.14, "optB88-vdW": -0.12, "RPBE": 0.01, "range": "0.17 eV, 158% of their mean size (0.04 eV without RPBE)", "signs": "too near zero to tell"}, "rates": {"about": "By transition-state theory, at kT/h over the highest in free energy of the top and the two sides, with no tunnelling, diffusion or count of equivalent paths. Where two fragments meet, a constant is per site, and is to be multiplied by both coverages. The adsorbate's atoms vibrate harmonically on a rigid slab, with imaginary modes and those under 50 cm⁻¹ raised to that, which understates the entropy of what is loosely bound.", "°C": [200, 300, 400], "forward": {"rev-vdW-DF2_zero_point_change_to_the_top_eV": -0.18, "rev-vdW-DF2_prefactor_over_the_top_at_300_°C_per_s": "7.3e+12", "log10_rate_constant_per_s": {"rev-vdW-DF2": [6.2, 7.5, 8.3], "r²SCAN+rVV10": [5.1, 6.6, 7.6], "optB88-vdW": [5.6, 6.9, 7.9], "RPBE": [5.0, 6.5, 7.5], "range": [1.2, 1.0, 0.8], "range_without_RPBE": [1.1, 0.9, 0.7]}}, "backward": {"rev-vdW-DF2_zero_point_change_to_the_top_eV": -0.04, "rev-vdW-DF2_prefactor_over_the_top_at_300_°C_per_s": "1.5e+13", "log10_rate_constant_per_s": {"rev-vdW-DF2": [3.3, 5.1, 6.4], "r²SCAN+rVV10": [2.6, 4.5, 5.8], "optB88-vdW": [3.1, 5.0, 6.2], "RPBE": [4.0, 5.6, 6.8], "range": [1.4, 1.1, 1.0], "range_without_RPBE": [0.7, 0.6, 0.6]}}}, "in_rev-vdW-DF2": {"apart": {"CH2NH2*": "C to 1 Si; H to 1 Ti; N to 1 Ti", "CHNH2*": "C to 1 Si and 2 Ti; N to 1 Ti", "H*": "H to 1 Si and 2 Ti"}, "along_the_path": {"before": {"eV_against_the_top_on_the_structures_mesh": -0.8, "parting_C1–H2_Å": 1.12, "bonded": "C to 1 Si; H to 1 Ti; N to 1 Ti"}, "top": {"eV_against_the_top_on_the_structures_mesh": 0.0, "parting_C1–H2_Å": 1.68, "bonded": "C to 1 Si and 2 Ti; H to 1 Ti; N to 1 Ti"}, "after": {"eV_against_the_top_on_the_structures_mesh": -0.81, "parting_C1–H2_Å": 2.85, "bonded": "C to 1 Si and 2 Ti; H to 2 Ti; N to 1 Ti"}}, "at_the_top": {"bonds_to_the_slab_Å": {"C1–Si(s)": [2.09], "C1–Ti(s)": [2.21, 2.45], "H2–Ti(s)": [1.8], "N4–Ti(s)": [2.16]}, "own_bonds_Å": {"C1–H3": 1.1, "C1–N4": 1.48, "N4–H5": 1.03, "N4–H6": 1.02}, "bader_charge_e": -0.96, "bader_charges_e": {"C1": -0.48, "H2": -0.21, "H3": 0.05, "N4": -1.07, "H5": 0.38, "H6": 0.38}, "work_function_eV": {"clean": 4.59, "with_it": 3.78}, "d_band_centre_of_the_bonded_atoms_when_clean_eV": 1.05, "largest_move_of_a_slab_atom_Å": 0.19, "wavenumbers_cm-1": "1027i 145 204 315 388 446 532 554 781 856 989 1084 1202 1520 1548 2960 3307 3414", "structure_Å": "C1 0.00 0.00 1.08; H2 0.38 -1.62 0.83; H3 0.74 0.25 1.86; N4 -1.34 -0.20 1.67; H5 -1.53 -1.18 1.90; H6 -1.52 0.39 2.49; Ti(s) 0.80 -0.90 -0.77; Ti(s) -1.98 0.39 -0.31; Si(s) 0.16 1.79 0.01"}}, "run_times": ["a search for a fragment's poses with the learned potential PET-MAD (70 atoms): 136 s on 16 vCPUs (AMD EPYC).", "a search for a step's saddles with the learned potential PET-MAD (70 atoms): 484 s on 16 vCPUs (Intel Xeon).", "rev-vdW-DF2 search for a saddle and its ends in our DFT code, with the learned potential PET-MAD choosing the steps (70 atoms): 431 s on 16 vCPUs (AMD EPYC).", "rev-vdW-DF2 relaxation of a slab in our DFT code (64 atoms): 52 s on 16 vCPUs (Intel Xeon).", "rev-vdW-DF2 single point on a slab in our DFT code, with a search for lower electronic states, 3 runs (64 to 70 atoms): 60 to 227 s each on 16 vCPUs (AMD EPYC, Intel Xeon).", "r²SCAN+rVV10 single point on a slab in our DFT code, with a search for lower electronic states, 2 runs (64 to 70 atoms): 88 to 346 s each on 16 vCPUs (AMD EPYC, Intel Xeon).", "optB88-vdW single point on a slab in our DFT code, with a search for lower electronic states, 2 runs (64 to 70 atoms): 43 to 72 s each on 16 vCPUs (AMD EPYC, Intel Xeon).", "RPBE single point on a slab in our DFT code, with a search for lower electronic states, 2 runs (64 to 70 atoms): 32 to 76 s each on 16 vCPUs (Intel Xeon).", "searches for saddles and their ends with a learned potential, and not DFT (70 atoms): 18 s on one shared H100.", "rev-vdW-DF2 force constants of an adsorbate by finite differences in our DFT code (70 atoms): 667 s on 16 vCPUs (Intel Xeon)."]}